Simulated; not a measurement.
{"formula": "SrIrInGa", "space_group": "R3m", "property": "electric field gradients and quadrupole couplings", "method": {"name": "r²SCAN", "program": "dft", "known_error": "These runs use's own PAW data, which differ from the ground state's."}, "notes": ["The gradients are for atoms at rest. Vzz is the tensor's principal value of largest size. A coupling is the size of eQVzz/h, for the isotope's tabulated quadrupole moment Q (Stone, IAEA, INDC(NDS)-0833, 2021).", "Spin–orbit coupling is left out, which can move the gradients at and beside Ir and In. In our tests it moved some heavy elements' by next to nothing, and Bi's in Bi₂Se₃ by over half."], "caution": "Some of these results are doubtful; see the notes after them.", "structure": {"cell": {"a": 4.404, "c": 17.309}, "sites": [["Sr", "3a", 0, 0, 0], ["Ir", "3a", 0, 0, 0.1989], ["In", "3a", 0, 0, 0.8014], ["Ga", "3a", 0, 0, 0.5469]], "relaxed_in": "r²SCAN", "starting_structure": "a calculated one from the Alexandria database"}, "values": {"sites": {"Sr": {"Vzz_1e21_V_per_m2": -5.53, "asymmetry": 0.0, "isotope": "87Sr", "quadrupole_coupling_size_MHz": 40.8, "highest_NQR_line_MHz": 6.8}, "Ir": {"Vzz_1e21_V_per_m2": 22.2, "asymmetry": 0.0, "Vzz_axis": "along c", "isotope": "191Ir", "quadrupole_coupling_size_MHz": 439, "highest_NQR_line_MHz": 219}, "In": {"Vzz_1e21_V_per_m2": 5.75, "asymmetry": 0.0, "isotope": "115In", "quadrupole_coupling_size_MHz": 107, "highest_NQR_line_MHz": 17.9}, "Ga": {"Vzz_1e21_V_per_m2": 15.3, "asymmetry": 0.0, "isotope": "69Ga", "quadrupole_coupling_size_MHz": 63.1, "highest_NQR_line_MHz": 31.5}}}, "ground_state": {"method": "r²SCAN", "program": "dft", "energy_above_hull_meV_per_atom": 135, "magnetic_order": "none"}, "notes_on_the_results": {"notes": ["By Löwdin's projections in the DFT code, Ir's d orbitals hold 8.21 electrons, and dxy + dx²−y² − (dxz + dyz)/2 − dz² is −0.13, with z along the axis of Vzz. These counts move charge from anions to cations, so they compare only between sites with like neighbours, and to about 0.03 electron. A positive imbalance makes Vzz more positive, but uneven p orbitals, which aren't counted, often outweigh it.", "The gradient at Ir is less sure than the known error says.", "At Sr, In and Ga, a coarser mesh of k-points may change the gradient by up to a quarter, or by 0.04 × 10²¹ V/m² where it is small."]}, "run_times": {"this_property": ["r²SCAN single point with electric field gradients (4 atoms, 12,800 k-points): 1.9 min on 4 vCPUs (Intel Xeon).", "r²SCAN single point with electric field gradients on a coarser k-mesh as a check (4 atoms, 5,324 k-points): 53 s on 4 vCPUs (Intel Xeon).", "r²SCAN single point (4 atoms, 2,560 k-points): 60 s on 4 vCPUs (Intel Xeon).", "Together these used 15 vCPU-minutes."]}}